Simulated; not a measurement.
{"formula": "KSb3O5", "space_group": "P2_1/c", "property": "electric field gradients and quadrupole couplings", "method": {"name": "r²SCAN", "program": "dft", "known_error": "In our tests on 74 crystals, 83 quadrupole couplings of various elements lay typically 10% from the measured ones, and within 25% four times in five, though small ones can be far off."}, "notes": ["The gradients are for atoms at rest. Vzz is the tensor's principal value of largest size. A coupling is the size of eQVzz/h, for the isotope's tabulated quadrupole moment Q (Stone, IAEA, INDC(NDS)-0833, 2021). A site's number counts its element's sites in the structure's order.", "Spin–orbit coupling is left out, which can move the gradients at and beside Sb. In our tests it moved some heavy elements' by next to nothing, and Bi's in Bi₂Se₃ by over half.", "The remaining notes are on the crystal's structure and ground state.", "The gap in r²SCAN is typically 20 to 30% too narrow, by our tests."], "caution": "Some of these results are doubtful; see the notes after them.", "values": {"sites": {"K": {"Vzz_1e21_V_per_m2": -3.31, "asymmetry": 0.77, "isotope": "39K", "quadrupole_coupling_size_MHz": 4.82, "highest_NQR_line_MHz": 2.64}, "Sb1": {"Vzz_1e21_V_per_m2": -38.9, "asymmetry": 0.14, "Vzz_axis": "at 36° to its shortest bond (to O)", "isotope": "121Sb", "quadrupole_coupling_size_MHz": 511, "highest_NQR_line_MHz": 153}, "Sb2": {"Vzz_1e21_V_per_m2": -36.6, "asymmetry": 0.15, "Vzz_axis": "at 46° to its shortest bond (to O)", "isotope": "121Sb", "quadrupole_coupling_size_MHz": 481, "highest_NQR_line_MHz": 144}, "Sb3": {"Vzz_1e21_V_per_m2": -38.9, "asymmetry": 0.23, "Vzz_axis": "at 42° to its shortest bond (to O)", "isotope": "121Sb", "quadrupole_coupling_size_MHz": 511, "highest_NQR_line_MHz": 152}, "O1": {"Vzz_1e21_V_per_m2": 8.13, "asymmetry": 0.93, "isotope": "17O", "quadrupole_coupling_size_MHz": 5.03, "highest_NQR_line_MHz": 1.35}, "O2": {"Vzz_1e21_V_per_m2": 6.35, "asymmetry": 0.31, "isotope": "17O", "quadrupole_coupling_size_MHz": 3.93, "highest_NQR_line_MHz": 1.16}, "O3": {"Vzz_1e21_V_per_m2": 8.2, "asymmetry": 0.45, "isotope": "17O", "quadrupole_coupling_size_MHz": 5.08, "highest_NQR_line_MHz": 1.47}, "O4": {"Vzz_1e21_V_per_m2": 9.04, "asymmetry": 0.58, "isotope": "17O", "quadrupole_coupling_size_MHz": 5.6, "highest_NQR_line_MHz": 1.59}, "O5": {"Vzz_1e21_V_per_m2": 8.71, "asymmetry": 0.52, "isotope": "17O", "quadrupole_coupling_size_MHz": 5.39, "highest_NQR_line_MHz": 1.54}}}, "structure": {"cell": {"a": 7.051, "b": 14.024, "c": 8.05, "beta": 120.36}, "sites": [["K", "4e", 0.0523, 0.2406, 0.45], ["Sb", "4e", 0.0146, 0.0147, 0.7108], ["Sb", "4e", 0.4599, 0.6019, 0.1364], ["Sb", "4e", 0.4893, 0.6439, 0.5747], ["O", "4e", 0.1775, 0.6312, 0.8953], ["O", "4e", 0.196, 0.0384, 0.5909], ["O", "4e", 0.254, 0.0984, 0.9325], ["O", "4e", 0.3361, 0.6562, 0.2889], ["O", "4e", 0.3917, 0.2252, 0.3623]], "relaxed_in": "r²SCAN", "starting_structure": "a measured one from the Crystallography Open Database"}, "ground_state": {"method": "r²SCAN", "program": "dft", "energy_above_hull_meV_per_atom": 0, "magnetic_order": "none"}, "notes_on_the_results": {"notes": ["By Löwdin's projections, Sb1's p orbital along the axis of Vzz holds 0.92 electrons, and the two across it 0.54 each on average; Sb2's p orbital along the axis of Vzz holds 0.88 electrons, and the two across it 0.53 each on average; Sb3's p orbital along the axis of Vzz holds 0.91 electrons, and the two across it 0.54 each on average. These counts move charge from anions to cations, so they compare only between sites with like neighbours, and to about 0.03 electron. In our tests such counts followed large changes of a gradient, but not always those of about 10%.", "Where the asymmetry is near 1, Vzz's sign and axis say little."]}, "run_times": {"this_property": ["r²SCAN single point with electric field gradients (36 atoms, 60 k-points): 21 s on 16 vCPUs (AMD EPYC).", "r²SCAN single point (36 atoms, 60 k-points): 35 s on 16 vCPUs (AMD EPYC).", "Together these used 15 vCPU-minutes."]}}